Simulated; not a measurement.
{"formula": "Ti2Pt2InSb", "space_group": "I-42d", "property": "band gap under pressure", "method": {"name": "r²SCAN, from cells of slightly less and more volume with the shape and atoms relaxed, at 0 K", "program": "dft", "known_error": "In our tests of r²SCAN on nine mostly stiff crystals without moments, the gap's dE/d ln V was on average 1.0 eV from the measured one and its dE/dP 7 meV per GPa, though a soft crystal's error per GPa can be many times that."}, "notes": ["The slopes leave out spin–orbit coupling, which can change them.", "The remaining notes are on the crystal's structure and ground state.", "In an intermetallic compound, boride, carbide or silicide of a transition metal, the gap in r²SCAN can be too wide as well as too narrow.", "With spin–orbit coupling a gap in r²SCAN is usually too narrow, so it needn't be nearer the real one than the gap without."], "caution": "Some of these results are doubtful; see the notes after them.", "structure": {"cell": {"a": 6.185, "c": 12.414}, "sites": [["Ti", "8c", 0, 0, 0.245], ["Pt", "8d", 0.2559, 0.25, 0.125], ["In", "4a", 0, 0, 0], ["Sb", "4b", 0, 0, 0.5]], "relaxed_in": "r²SCAN", "starting_structure": "a calculated one from the Open Quantum Materials Database"}, "values": {"gap_slope_with_pressure_meV_per_GPa": 6.4, "gap_slope_with_log_volume_eV": -0.94, "least_direct_gap_slope_with_log_volume_eV": -0.94, "hydrostatic_bulk_modulus_GPa": 147}, "ground_state": {"method": "r²SCAN", "program": "dft", "energy_above_hull_meV_per_atom": 0, "band_gap_eV": 0.92, "band_gap_with_spin_orbit_eV": 0.82, "magnetic_order": "none"}, "notes_on_the_results": {"notes": ["With 2% less and more volume (steps of 0.02 in ln V), and the shape and atoms relaxed, the pressure changes by +3.07 and −2.80 GPa, which is a bulk modulus of 147 GPa. Each 1% of volume changes a by 0.33% and c by 0.34%.", "The r²SCAN gap changes by +19 meV when squeezed and by −19 meV when stretched, so dE/d ln V is −0.94 eV and dE/dP is 6.4 meV per GPa.", "The gap stays direct, so the least direct gap has nearly the same slope.", "A slope of under 1 eV in the volume is within the method's error, so even its sign is unsure."]}, "run_times": {"this_property": ["r²SCAN relaxation in a fixed cell, 5 runs (12 atoms, 144 k-points): from 7 s (1 step) to 16 s (4 steps) on 16 vCPUs (AMD EPYC), summing to 63 s.", "r²SCAN single point with band energies, 3 runs (12 atoms, 5×5×5 k-mesh, bands at 31 k-points): 26 to 27 s each on 4 vCPUs (AMD EPYC), summing to 79 s.", "Together these used 22 vCPU-minutes."]}}